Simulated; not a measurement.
{"formula": "ScMgZn4", "space_group": "P6/mmm", "property": "optical response and colour of a metal", "method": {"name": "r²SCAN", "program": "dft", "known_error": "In our tests on 21 metals, its reflectance near 633 nm missed the measured one by 4 percentage points in the median, but by 19 to 28 in copper, TiN and AuAl₂, and in an earlier test by 38 in VN."}, "notes": ["The spectrum is that of independent particles, without local fields or spin–orbit coupling. The free electrons' damping isn't calculated, but taken as 0.1 eV. The transitions between bands are smeared by 0.1 eV, and their lifetimes, which would smooth peaks and dips, are left out.", "A reflectance is a flat surface's at normal incidence, and the colour is that of its mirror reflection in daylight. They and ε are means over polarisations. The film is free-standing and has that mean ε, and the sunlight is AM1.5G. The sphere is far smaller than the wavelength, and a value for a range is a mean over photon energy. The dip is the lowest clear local minimum from 390 to 750 nm, and its place is only rough.", "The lowest plasmon is taken as the first energy at which ε₁ rises through zero with an ε₂ under 2, or under 5 if that zero is sharp. The strongest peak of energy loss can lie far higher. Over 8 eV ε₁ often grazes zero, so the plasmon can be many eV wide, and another zero could have counted. Its energy hasn't been tested against measurement."], "values": {"unscreened_plasma_energy_of_free_electrons_eV": 5.99, "least_unscreened_plasma_energy_over_polarisations_eV": 5.58, "polarisation_of_plasmon_and_onset": "along c", "lowest_plasmon_eV": 13.36, "interband_onset_eV": null, "reflectance_percent": {"450 nm": 53, "550 nm": 49, "633 nm": 55, "650 nm": 54}, "permittivity_at_633_nm": {"ε1": -3.9, "ε2": 18}, "dip_in_reflectance": {"wavelength_nm": 540, "reflectance_percent": 49}, "interband_ε2": {"0.5 eV": 49, "0.75 eV": 23, "1 eV": 16, "1.25 eV": 17, "1.5 eV": 16, "2 eV": 17, "3 eV": 17, "5 eV": 5.8}, "plasmonic_quality_−ε1/ε2_at_633_nm": 0.21, "colour_CIELAB": {"L*": 76, "a*": 5, "b*": -3, "C*": 6}, "sunlight_absorbed_by_an_opaque_piece_percent": 38, "daylight_through_a_10_nm_film_percent": 31, "width_of_hyperbolic_range_eV": 0.0, "absorption_of_a_small_sphere_in_water_um2_per_um3": {"400 to 700 nm": 15, "700 to 1350 nm": 7.1}, "mean_interband_ε2_from_800_to_2500_nm": 21}, "structure": {"cell": {"a": 4.34, "c": 6.174}, "sites": [["Sc", "1a", 0, 0, 0], ["Mg", "1b", 0, 0, 0.5], ["Zn", "4h", "1/3", "2/3", 0.2382]], "relaxed_in": "r²SCAN", "starting_structure": "a guess, made by putting other elements into another crystal's structure, and relaxing or resizing it with learned potentials"}, "ground_state": {"method": "r²SCAN", "program": "dft", "energy_above_hull_meV_per_atom": 0, "magnetic_order": "none"}, "notes_on_the_results": {"notes": ["The free electrons' plasma energy is 5.99 eV (5.6 across c and 6.7 along c). The plasmon is given for light polarised along c, where the crystal conducts best. With the transitions between bands, the lowest plasmon lies at 13.36 eV, where that polarisation's ε₁ rises through zero and ε₂, with the free electrons' part, is 0.47.", "Up to 8 eV, the mean ε₂ of the transitions between bands has a local peak of 17 at 2.9 eV. For light polarised along c, the ε₂ of the transitions between bands is already over 1 at 0.3 eV, the lowest energy that is looked at, so no onset is given. A clear window, in which it stays under 1 just above the plasmon, is looked for only where the plasmon lies under 5 eV.", "At 633 nm, by axis, ε is −1.1 + 14i across c and −9.4 + 27i along c. Depending on the polarisation, it reflects 50% across c and 65% along c, a contrast of 15 points.", "The absorption of a small sphere of it in water has no strong, clear peak between 0.5 and 5 eV, but rises to 71 μm² per μm³ by 5 eV. The sphere's plasmon needs ε₁ near −3.5 and a small ε₂.", "From 2.10 eV to 3.04 eV, ε₁ is negative for one polarisation and positive for another. But to count as hyperbolic it has to be larger in size than ε₂ in both, and no such range is 0.05 eV wide. Within that stretch it comes nearest at 2.40 eV, where ε is 7.0 + 13i across c and −10 + 13i along c."]}, "run_times": {"this_property": ["r²SCAN single point with independent-particle optics (6 atoms, 700 k-points, 36 empty bands, k·p interpolation between the k-points): 9.8 min on 4 vCPUs (AMD EPYC)."]}}